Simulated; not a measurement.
{"series": "Core levels after a step on α-cristobalite SiO₂(101) with 4.9 single silanols per nm²: first Hf(NEtMe)₄ binds at O–H and loses NEtMe as HNEtMe; and in this step HY replaces the grafted group's NEtMe with Y, releasing HNEtMe", "what_changes": "the molecule HY", "about": "These values are gathered from the members' own records, and the series may have further members that aren't given here. A pair of members is compared in the methods that have both. The methods disagree on it if two put it in opposite orders, each by more than any stated margin, and it's otherwise too close to tell if one is within that margin. Signs are counted likewise. A percentage is null where the mean size is within the margin. Agreement between methods doesn't show that they're right.", "quantities": [{"quantity": "Hf 4f7/2 binding energy from the clean face's vacuum level, in eV", "methods_and_checks": ["Plane-wave PAW DFT in VASP 6.6.1, as the difference of total energies with and without a core hole, corrected on a surface for the hole's periodic images. Each functional takes the same structure, which r²SCAN+rVV10 in our DFT code relaxed, mostly from a learned potential's proposal. Each element's binding energies are tied to one measured line, so the functionals' agreement on their size shows little, and it's their changes between members that test them. The runs have a frozen core, and on our test molecules r²SCAN's 2p shifts of Al, Si, P and S were on average 6 to 7% larger than all-electron PySCF's, by up to 0.6 eV, and some metals' were off by as large a share or more. A small shift whose initial- and final-state parts nearly cancel can be off by a larger one. A member with unlike atoms of an element gives the sort that its note names. Unless the quantity names an element, that atom can be of another element from one member to the next, as the one that binds comes first. Outside metals each face has its own zero, its vacuum level, so a change of binding energy between faces includes that of their potentials, and spectra wouldn't show it as it stands. Members can differ in their site and coverage, and their own records have the known errors."], "members": [{"member": "AcOH", "note": "4f7/2 of Hf in C8H19HfN2O2, bonded to 2 N and 2 O, and to 2 O of the surface; its own record has a doubt; its sort is unchecked against measurements", "r²SCAN": 21.13, "HSE06": 21.14, "PBEsol": 20.78}, {"member": "HCOOH", "note": "4f7/2 of Hf in C7H17HfN2O2, bonded to 2 N and 2 O, and to 2 O of the surface; its sort is unchecked against measurements", "r²SCAN": 21.86, "HSE06": 21.88, "PBEsol": 21.51}, {"member": "H₂", "note": "4f7/2 of Hf in C6H17HfN2, bonded to H and 2 N, and to 2 O of the surface; its sort is unchecked against measurements", "r²SCAN": 20.95, "HSE06": 20.93, "PBEsol": 20.66}, {"member": "H₂O", "note": "4f7/2 of Hf in C6H17HfN2O, bonded to O and 2 N, and to 2 O of the surface; its sort is unchecked against measurements", "r²SCAN": 21.15, "HSE06": 21.16, "PBEsol": 20.83}, {"member": "H₂O₂", "note": "4f7/2 of Hf in C6H17HfN2O2, bonded to 2 N and 2 O, and to 2 O of the surface; its sort is unchecked against measurements", "r²SCAN": 21.21, "HSE06": 21.25, "PBEsol": 20.87}, {"member": "H₂S", "note": "4f7/2 of Hf in C6H17HfN2S, bonded to 2 N and S, and to 2 O of the surface; its sort is unchecked against measurements", "r²SCAN": 21.04, "HSE06": 21.03, "PBEsol": 20.73}, {"member": "H₂Se", "note": "4f7/2 of Hf in C6H17HfN2Se, bonded to 2 N and Se, and to 2 O of the surface; its own record has a doubt; its sort is unchecked against measurements", "r²SCAN": 21.02, "HSE06": 21.02, "PBEsol": 20.72}, {"member": "MeNH₂", "note": "4f7/2 of Hf in C7H20HfN3, bonded to 3 N, and to 2 O of the surface; its own record has a doubt; its sort is unchecked against measurements", "r²SCAN": 20.98, "HSE06": 20.99, "PBEsol": 20.67}, {"member": "MeOH", "note": "4f7/2 of Hf in C7H19HfN2O, bonded to O and 2 N, and to 2 O of the surface; its sort is unchecked against measurements", "r²SCAN": 21.06, "HSE06": 21.08, "PBEsol": 20.75}, {"member": "Me₂NNH₂", "note": "4f7/2 of Hf in C8H23HfN4, bonded to 4 N, and to 2 O of the surface; its sort is unchecked against measurements", "r²SCAN": 20.79, "HSE06": 20.79, "PBEsol": 20.46}, {"member": "NH₃", "note": "4f7/2 of Hf in C6H18HfN3, bonded to 3 N, and to 2 O of the surface; its own record has a doubt; its sort is unchecked against measurements", "r²SCAN": 21.04, "HSE06": 21.04, "PBEsol": 20.73}, {"member": "N₂H₄", "note": "4f7/2 of Hf in C6H19HfN4, bonded to 3 N, and to 2 O of the surface; its own record has a doubt; its sort is unchecked against measurements", "r²SCAN": 21.16, "HSE06": 21.16, "PBEsol": 20.83}, {"member": "glycol", "note": "4f7/2 of Hf in C8H21HfN2O2, bonded to O and 2 N, and to 2 O of the surface; its sort is unchecked against measurements", "r²SCAN": 21.39, "HSE06": 21.41, "PBEsol": 21.06}, {"member": "iPrOH", "note": "4f7/2 of Hf in C9H23HfN2O, bonded to O and 2 N, and to 2 O of the surface; its sort is unchecked against measurements", "r²SCAN": 21.1, "HSE06": 21.12, "PBEsol": 20.79}, {"member": "tBuOH", "note": "4f7/2 of Hf in C10H25HfN2O, bonded to O and 2 N, and to 2 O of the surface; its sort is unchecked against measurements", "r²SCAN": 21.11, "HSE06": 21.13, "PBEsol": 20.79}], "agreement": {"margin": 0.1, "all methods": {"on_each_member's_sign": {"agree": 15, "disagree": 0}, "on_each_pair's_order": {"agree": 57, "disagree": 0, "too_close_to_tell": 48}}, "HSE06 against r²SCAN": {"on_each_member's_sign": {"agree": 15, "disagree": 0}, "on_each_pair's_order": {"agree": 64, "disagree": 0, "too_close_to_tell": 41}, "mean_difference": 0.00933, "mean_absolute_difference_as_percent_of_the_mean_size": 0.1, "mean_absolute_difference_in_changes_between_members_as_percent_of_their_mean_size": 7.1}, "PBEsol against r²SCAN": {"on_each_member's_sign": {"agree": 15, "disagree": 0}, "on_each_pair's_order": {"agree": 57, "disagree": 0, "too_close_to_tell": 48}, "mean_difference": -0.321, "mean_absolute_difference_as_percent_of_the_mean_size": 1.5, "mean_absolute_difference_in_changes_between_members_as_percent_of_their_mean_size": 8.5}}}, {"quantity": "O 1s binding energy from the clean face's vacuum level, in eV", "methods_and_checks": ["Plane-wave PAW DFT in VASP 6.6.1, as the difference of total energies with and without a core hole, corrected on a surface for the hole's periodic images. Each functional takes the same structure, which r²SCAN+rVV10 in our DFT code relaxed, mostly from a learned potential's proposal. Each element's binding energies are tied to one measured line, so the functionals' agreement on their size shows little, and it's their changes between members that test them. The runs have a frozen core, and on our test molecules r²SCAN's 2p shifts of Al, Si, P and S were on average 6 to 7% larger than all-electron PySCF's, by up to 0.6 eV, and some metals' were off by as large a share or more. A small shift whose initial- and final-state parts nearly cancel can be off by a larger one. A member with unlike atoms of an element gives the sort that its note names. Unless the quantity names an element, that atom can be of another element from one member to the next, as the one that binds comes first. Outside metals each face has its own zero, its vacuum level, so a change of binding energy between faces includes that of their potentials, and spectra wouldn't show it as it stands. Members can differ in their site and coverage, and their own records have the known errors."], "members": [{"member": "AcOH", "note": "1s of O in C8H19HfN2O2, bonded to C and Hf; its own record has a doubt; its sort is unchecked against measurements", "r²SCAN": 537.65, "HSE06": 537.68, "PBEsol": 537.66}, {"member": "HCOOH", "note": "1s of O in C7H17HfN2O2, bonded to C and Hf; its own record has a doubt; its sort is unchecked against measurements. Its energy was slow to settle, probably as electrons drifted into a level that the hole pulls down, so every functional's value may include some or all of that transfer.", "HSE06": 538.52}, {"member": "H₂O", "note": "1s of O in C6H17HfN2O, bonded to H and Hf; its sort is unchecked against measurements", "r²SCAN": 537.12, "HSE06": 537.1, "PBEsol": 537.13}, {"member": "H₂O₂", "note": "1s of O in C6H17HfN2O2, bonded to H, O and Hf; its own record has a doubt; its sort is unchecked against measurements. Its energy was slow to settle, probably as electrons drifted into a level that the hole pulls down, so every functional's value may include some or all of that transfer.", "HSE06": 539.18, "PBEsol": 538.91}, {"member": "MeOH", "note": "1s of O in C7H19HfN2O, bonded to C and Hf; its sort is unchecked against measurements", "r²SCAN": 536.79, "HSE06": 536.78, "PBEsol": 536.89}, {"member": "glycol", "note": "1s of O in C8H21HfN2O2, bonded to C and Hf; its sort is unchecked against measurements", "r²SCAN": 536.96, "HSE06": 536.93, "PBEsol": 537.07}, {"member": "iPrOH", "note": "1s of O in C9H23HfN2O, bonded to C and Hf; its sort is unchecked against measurements", "r²SCAN": 536.51, "HSE06": 536.49, "PBEsol": 536.62}, {"member": "tBuOH", "note": "1s of O in C10H25HfN2O, bonded to C and Hf; its sort is unchecked against measurements", "r²SCAN": 536.3, "HSE06": 536.29, "PBEsol": 536.42}]}, {"quantity": "N 1s binding energy from the clean face's vacuum level, in eV", "methods_and_checks": ["Plane-wave PAW DFT in VASP 6.6.1, as the difference of total energies with and without a core hole, corrected on a surface for the hole's periodic images. Each functional takes the same structure, which r²SCAN+rVV10 in our DFT code relaxed, mostly from a learned potential's proposal. Each element's binding energies are tied to one measured line, so the functionals' agreement on their size shows little, and it's their changes between members that test them. The runs have a frozen core, and on our test molecules r²SCAN's 2p shifts of Al, Si, P and S were on average 6 to 7% larger than all-electron PySCF's, by up to 0.6 eV, and some metals' were off by as large a share or more. A small shift whose initial- and final-state parts nearly cancel can be off by a larger one. A member with unlike atoms of an element gives the sort that its note names. Unless the quantity names an element, that atom can be of another element from one member to the next, as the one that binds comes first. Outside metals each face has its own zero, its vacuum level, so a change of binding energy between faces includes that of their potentials, and spectra wouldn't show it as it stands. Members can differ in their site and coverage, and their own records have the known errors."], "members": [{"member": "AcOH", "note": "1s of N in C8H19HfN2O2, bonded to 2 C and Hf; its own record has a doubt; its sort is unchecked against measurements", "r²SCAN": 402.69, "HSE06": 402.74, "PBEsol": 402.86}, {"member": "HCOOH", "note": "1s of N in C7H17HfN2O2, bonded to 2 C and Hf; its sort is unchecked against measurements", "r²SCAN": 403.29, "HSE06": 403.33, "PBEsol": 403.48}, {"member": "H₂", "note": "1s of N in C6H17HfN2, bonded to 2 C and Hf; its sort is unchecked against measurements", "r²SCAN": 402.82, "HSE06": 402.86, "PBEsol": 403.01}, {"member": "H₂O", "note": "1s of N in C6H17HfN2O, bonded to 2 C and Hf; its sort is unchecked against measurements", "r²SCAN": 402.72, "HSE06": 402.76, "PBEsol": 402.9}, {"member": "H₂O₂", "note": "1s of N in C6H17HfN2O2, bonded to 2 C and Hf; its sort is unchecked against measurements", "r²SCAN": 402.84, "HSE06": 402.89, "PBEsol": 403.02}, {"member": "H₂S", "note": "1s of N in C6H17HfN2S, bonded to 2 C and Hf; its sort is unchecked against measurements", "r²SCAN": 402.76, "HSE06": 402.8, "PBEsol": 402.96}, {"member": "H₂Se", "note": "1s of N in C6H17HfN2Se, bonded to 2 C and Hf; its own record has a doubt; its sort is unchecked against measurements", "r²SCAN": 402.76, "HSE06": 402.8, "PBEsol": 402.96}, {"member": "MeNH₂", "note": "1s of N in C7H20HfN3, bonded to H, C and Hf; its own record has a doubt; its sort is unchecked against measurements", "r²SCAN": 403.31, "HSE06": 403.35, "PBEsol": 403.41}, {"member": "MeOH", "note": "1s of N in C7H19HfN2O, bonded to 2 C and Hf; its sort is unchecked against measurements", "r²SCAN": 402.63, "HSE06": 402.67, "PBEsol": 402.8}, {"member": "Me₂NNH₂", "note": "1s of N in C8H23HfN4, bonded to H, N and Hf; its sort is unchecked against measurements", "r²SCAN": 403.67, "HSE06": 403.75, "PBEsol": 403.77}, {"member": "NH₃", "note": "1s of N in C6H18HfN3, bonded to 2 H and Hf; its own record has a doubt; its sort is unchecked against measurements", "r²SCAN": 403.44, "HSE06": 403.47, "PBEsol": 403.48}, {"member": "N₂H₄", "note": "1s of N in C6H19HfN4, bonded to 2 H and N, and to Si of the surface; its own record has a doubt; its sort is unchecked against measurements", "r²SCAN": 406.57, "HSE06": 406.68, "PBEsol": 406.55}, {"member": "glycol", "note": "1s of N in C8H21HfN2O2, bonded to 2 C and Hf; its sort is unchecked against measurements", "r²SCAN": 403.0, "HSE06": 403.05, "PBEsol": 403.19}, {"member": "iPrOH", "note": "1s of N in C9H23HfN2O, bonded to 2 C and Hf; its sort is unchecked against measurements", "r²SCAN": 402.64, "HSE06": 402.7, "PBEsol": 402.81}, {"member": "tBuOH", "note": "1s of N in C10H25HfN2O, bonded to 2 C and Hf; its sort is unchecked against measurements", "r²SCAN": 402.63, "HSE06": 402.68, "PBEsol": 402.8}], "agreement": {"margin": 0.1, "all methods": {"on_each_member's_sign": {"agree": 15, "disagree": 0}, "on_each_pair's_order": {"agree": 79, "disagree": 0, "too_close_to_tell": 26}}, "HSE06 against r²SCAN": {"on_each_member's_sign": {"agree": 15, "disagree": 0}, "on_each_pair's_order": {"agree": 81, "disagree": 0, "too_close_to_tell": 24}, "mean_difference": 0.0507, "mean_absolute_difference_as_percent_of_the_mean_size": 0.0, "mean_absolute_difference_in_changes_between_members_as_percent_of_their_mean_size": 2.3}, "PBEsol against r²SCAN": {"on_each_member's_sign": {"agree": 15, "disagree": 0}, "on_each_pair's_order": {"agree": 81, "disagree": 0, "too_close_to_tell": 24}, "mean_difference": 0.149, "mean_absolute_difference_as_percent_of_the_mean_size": 0.0, "mean_absolute_difference_in_changes_between_members_as_percent_of_their_mean_size": 8.0}}}, {"quantity": "C 1s binding energy from the clean face's vacuum level, in eV", "methods_and_checks": ["Plane-wave PAW DFT in VASP 6.6.1, as the difference of total energies with and without a core hole, corrected on a surface for the hole's periodic images. Each functional takes the same structure, which r²SCAN+rVV10 in our DFT code relaxed, mostly from a learned potential's proposal. Each element's binding energies are tied to one measured line, so the functionals' agreement on their size shows little, and it's their changes between members that test them. The runs have a frozen core, and on our test molecules r²SCAN's 2p shifts of Al, Si, P and S were on average 6 to 7% larger than all-electron PySCF's, by up to 0.6 eV, and some metals' were off by as large a share or more. A small shift whose initial- and final-state parts nearly cancel can be off by a larger one. A member with unlike atoms of an element gives the sort that its note names. Unless the quantity names an element, that atom can be of another element from one member to the next, as the one that binds comes first. Outside metals each face has its own zero, its vacuum level, so a change of binding energy between faces includes that of their potentials, and spectra wouldn't show it as it stands. Members can differ in their site and coverage, and their own records have the known errors."], "members": [{"member": "AcOH", "note": "1s of C in C8H19HfN2O2, bonded to 2 H, N and C; its own record has a doubt; its sort is unchecked against measurements", "r²SCAN": 290.56, "HSE06": 290.59, "PBEsol": 290.56}, {"member": "HCOOH", "note": "1s of C in C7H17HfN2O2, bonded to 3 H and N; its sort is unchecked against measurements", "r²SCAN": 290.8, "HSE06": 290.83, "PBEsol": 290.74}, {"member": "H₂", "note": "1s of C in C6H17HfN2, bonded to 2 H, N and C; its sort is unchecked against measurements", "r²SCAN": 290.6, "HSE06": 290.64, "PBEsol": 290.61}, {"member": "H₂O", "note": "1s of C in C6H17HfN2O, bonded to 2 H, N and C; its sort is unchecked against measurements", "r²SCAN": 290.58, "HSE06": 290.62, "PBEsol": 290.58}, {"member": "H₂O₂", "note": "1s of C in C6H17HfN2O2, bonded to 3 H and N; its sort is unchecked against measurements", "r²SCAN": 290.62, "HSE06": 290.64, "PBEsol": 290.6}, {"member": "H₂S", "note": "1s of C in C6H17HfN2S, bonded to 2 H, N and C; its sort is unchecked against measurements", "r²SCAN": 290.55, "HSE06": 290.59, "PBEsol": 290.56}, {"member": "H₂Se", "note": "1s of C in C6H17HfN2Se, bonded to 2 H, N and C; its own record has a doubt; its sort is unchecked against measurements", "r²SCAN": 290.55, "HSE06": 290.58, "PBEsol": 290.56}, {"member": "MeNH₂", "note": "1s of C in C7H20HfN3, bonded to 3 H and N; its own record has a doubt; its sort is unchecked against measurements", "r²SCAN": 290.84, "HSE06": 290.87, "PBEsol": 290.78}, {"member": "MeOH", "note": "1s of C in C7H19HfN2O, bonded to 3 H and O; its sort is unchecked against measurements", "r²SCAN": 291.63, "HSE06": 291.66, "PBEsol": 291.54}, {"member": "Me₂NNH₂", "note": "1s of C in C8H23HfN4, bonded to 2 H, N and C; its sort is unchecked against measurements", "r²SCAN": 290.51, "HSE06": 290.55, "PBEsol": 290.51}, {"member": "NH₃", "note": "1s of C in C6H18HfN3, bonded to 2 H, N and C; its own record has a doubt; its sort is unchecked against measurements", "r²SCAN": 290.65, "HSE06": 290.69, "PBEsol": 290.66}, {"member": "N₂H₄", "note": "1s of C in C6H19HfN4, bonded to 2 H, N and C; its own record has a doubt; its sort is unchecked against measurements", "r²SCAN": 290.75, "HSE06": 290.79, "PBEsol": 290.75}, {"member": "glycol", "note": "1s of C in C8H21HfN2O2, bonded to 3 H and N; its sort is unchecked against measurements", "r²SCAN": 290.91, "HSE06": 290.93, "PBEsol": 290.89}, {"member": "iPrOH", "note": "1s of C in C9H23HfN2O, bonded to H, O and 2 C; its sort is unchecked against measurements", "r²SCAN": 291.74, "HSE06": 291.81, "PBEsol": 291.75}, {"member": "tBuOH", "note": "1s of C in C10H25HfN2O, bonded to 2 H, N and C; its sort is unchecked against measurements", "r²SCAN": 290.56, "HSE06": 290.61, "PBEsol": 290.56}], "agreement": {"margin": 0.1, "all methods": {"on_each_member's_sign": {"agree": 15, "disagree": 0}, "on_each_pair's_order": {"agree": 63, "disagree": 0, "too_close_to_tell": 42}}, "HSE06 against r²SCAN": {"on_each_member's_sign": {"agree": 15, "disagree": 0}, "on_each_pair's_order": {"agree": 64, "disagree": 0, "too_close_to_tell": 41}, "mean_difference": 0.0367, "mean_absolute_difference_as_percent_of_the_mean_size": 0.0, "mean_absolute_difference_in_changes_between_members_as_percent_of_their_mean_size": 3.6}, "PBEsol against r²SCAN": {"on_each_member's_sign": {"agree": 15, "disagree": 0}, "on_each_pair's_order": {"agree": 64, "disagree": 0, "too_close_to_tell": 41}, "mean_difference": -0.0133, "mean_absolute_difference_as_percent_of_the_mean_size": 0.0, "mean_absolute_difference_in_changes_between_members_as_percent_of_their_mean_size": 8.8}}}, {"quantity": "shift from the substrate's own line, of a surface atom that the species has changed, in eV", "methods_and_checks": ["Plane-wave PAW DFT in VASP 6.6.1, as the difference of total energies with and without a core hole, corrected on a surface for the hole's periodic images. Each functional takes the same structure, which r²SCAN+rVV10 in our DFT code relaxed, mostly from a learned potential's proposal. Each element's binding energies are tied to one measured line, so the functionals' agreement on their size shows little, and it's their changes between members that test them. The runs have a frozen core, and on our test molecules r²SCAN's 2p shifts of Al, Si, P and S were on average 6 to 7% larger than all-electron PySCF's, by up to 0.6 eV, and some metals' were off by as large a share or more. A small shift whose initial- and final-state parts nearly cancel can be off by a larger one. A member with unlike atoms of an element gives the sort that its note names. Unless the quantity names an element, that atom can be of another element from one member to the next, as the one that binds comes first. Outside metals each face has its own zero, its vacuum level, so a change of binding energy between faces includes that of their potentials, and spectra wouldn't show it as it stands. Members can differ in their site and coverage, and their own records have the known errors."], "members": [{"member": "AcOH", "note": "1s of surface O bonded to Si, and to Hf of the species; its own record has a doubt; its sort is unchecked against measurements", "r²SCAN": -1.67, "HSE06": -1.67, "PBEsol": -1.61}, {"member": "HCOOH", "note": "1s of surface O bonded to Si, and to Hf of the species; its sort is unchecked against measurements", "r²SCAN": -1.19, "HSE06": -1.2, "PBEsol": -1.13}, {"member": "H₂", "note": "1s of surface O bonded to Si, and to Hf of the species; its sort is unchecked against measurements", "r²SCAN": -1.47, "HSE06": -1.48, "PBEsol": -1.41}, {"member": "H₂O", "note": "1s of surface O bonded to Si, and to Hf of the species; its sort is unchecked against measurements", "r²SCAN": -1.57, "HSE06": -1.57, "PBEsol": -1.51}, {"member": "H₂O₂", "note": "1s of surface O bonded to Si, and to Hf of the species; its sort is unchecked against measurements", "r²SCAN": -1.67, "HSE06": -1.66, "PBEsol": -1.61}, {"member": "H₂S", "note": "1s of surface O bonded to Si, and to Hf of the species; its sort is unchecked against measurements", "r²SCAN": -1.6, "HSE06": -1.6, "PBEsol": -1.53}, {"member": "H₂Se", "note": "1s of surface O bonded to Si, and to Hf of the species; its own record has a doubt; its sort is unchecked against measurements", "r²SCAN": -1.6, "HSE06": -1.6, "PBEsol": -1.54}, {"member": "MeNH₂", "note": "1s of surface O bonded to Si, and to Hf of the species; its own record has a doubt; its sort is unchecked against measurements", "r²SCAN": -1.63, "HSE06": -1.62, "PBEsol": -1.57}, {"member": "MeOH", "note": "1s of surface O bonded to Si, and to Hf of the species; its sort is unchecked against measurements", "r²SCAN": -1.62, "HSE06": -1.62, "PBEsol": -1.56}, {"member": "Me₂NNH₂", "note": "1s of surface O bonded to Si, and to Hf of the species; its sort is unchecked against measurements", "r²SCAN": -1.8, "HSE06": -1.81, "PBEsol": -1.74}, {"member": "NH₃", "note": "1s of surface O bonded to Si, and to Hf of the species; its own record has a doubt; its sort is unchecked against measurements", "r²SCAN": -1.6, "HSE06": -1.6, "PBEsol": -1.54}, {"member": "N₂H₄", "note": "1s of surface O bonded to Si, and to Hf of the species; its own record has a doubt; its sort is unchecked against measurements", "r²SCAN": -1.43, "HSE06": -1.43, "PBEsol": -1.38}, {"member": "glycol", "note": "1s of surface O bonded to Si, and to Hf of the species; its sort is unchecked against measurements", "r²SCAN": -1.6, "HSE06": -1.6, "PBEsol": -1.54}, {"member": "iPrOH", "note": "1s of surface O bonded to Si, and to Hf of the species; its sort is unchecked against measurements", "r²SCAN": -1.6, "HSE06": -1.6, "PBEsol": -1.55}, {"member": "tBuOH", "note": "1s of surface O bonded to Si, and to Hf of the species; its sort is unchecked against measurements", "r²SCAN": -1.59, "HSE06": -1.59, "PBEsol": -1.54}], "agreement": {"margin": 0.1, "all methods": {"on_each_member's_sign": {"agree": 15, "disagree": 0}, "on_each_pair's_order": {"agree": 48, "disagree": 0, "too_close_to_tell": 57}}, "HSE06 against r²SCAN": {"on_each_member's_sign": {"agree": 15, "disagree": 0}, "on_each_pair's_order": {"agree": 48, "disagree": 0, "too_close_to_tell": 57}, "mean_difference": -0.000667, "mean_absolute_difference_as_percent_of_the_mean_size": 0.2, "mean_absolute_difference_in_changes_between_members_as_percent_of_their_mean_size": 4.4}, "PBEsol against r²SCAN": {"on_each_member's_sign": {"agree": 15, "disagree": 0}, "on_each_pair's_order": {"agree": 48, "disagree": 0, "too_close_to_tell": 57}, "mean_difference": 0.0587, "mean_absolute_difference_as_percent_of_the_mean_size": 3.7, "mean_absolute_difference_in_changes_between_members_as_percent_of_their_mean_size": 3.6}}}]}